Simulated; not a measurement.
{"formula": "TlNiAsO4", "space_group": "R-3", "property": "refractive index and optical absorption", "method": {"name": "r²SCAN+U by independent particles, moved to HSE06's gap, without excitons, local fields, phonons or spin–orbit coupling", "program": "dft", "known_error": "We have no test on magnets, and in our tests on 54 other crystals with direct gaps over 1.2 eV, it missed the refractive index measured below the gap by 3% on average."}, "notes": ["In a magnet one shift for all transitions is crude, and those within an ion's own shell, which colour many such crystals, are missing. If p, d or f levels of Tl form a band edge, spin–orbit coupling mixes them, which can brighten a weak or forbidden transition, though not one that parity forbids.", "Spin–orbit coupling, which is left out, narrows the band gap by an estimated 0.11 eV, and may move the onsets by as much.", "The onsets share the error of HSE06's gap. In our tests on 44 magnetic insulators of 3d metals, HSE06 missed the measured gap, mostly an edge of absorption, by 0.7 eV on average, and was usually too wide.", "The remaining notes are on the crystal's structure and ground state.", "In our tests on oxides of divalent Mn or Ni, the gap in r²SCAN with a U was mostly too narrow, by up to 1.8 eV.", "With spin–orbit coupling a gap in r²SCAN+U is usually too narrow, so it needn't be nearer the real one than the gap without.", "r²SCAN+U can choose the wrong magnetic order, or give one to a crystal that really has none."], "caution": "Some of these results are doubtful; see the notes after them.", "values": {"refractive_index_at_long_wavelengths": 1.93, "electronic_permittivity": 3.73, "refractive_index_at_589_nm": 1.98, "birefringence_at_long_wavelengths": 0.001, "birefringence_at_589_nm": 0.002, "abbe_number": 26, "onset_of_direct_absorption_at_1_per_μm_eV": 4.62, "onset_above_band_gap_eV": 0.11, "onset_of_direct_absorption_at_10_per_μm_eV": 4.78, "direct_absorption_at_589_nm_per_μm": 0, "efficiency_of_an_ideal_solar_cell_0.5_μm_thick_by_direct_absorption_percent": 0.0}, "structure": {"cell": {"a": 4.988, "c": 30.207}, "sites": [["Tl", "6c", 0, 0, 0.2115], ["Ni", "6c", 0, 0, 0.3346], ["As", "6c", 0, 0, 0.0574], ["O", "6c", 0, 0, 0.1128], ["O", "18f", 0.0048, 0.344, 0.6271]], "relaxed_in": "r²SCAN+U (U = 2.4 eV on Ni)", "starting_structure": "a calculated one from the Open Quantum Materials Database"}, "ground_state": {"method": "r²SCAN+U", "program": "dft", "energy_above_hull_meV_per_atom": 0, "magnetic_order": "antiferromagnetic"}, "notes_on_the_results": {"notes": ["Every transition is moved up by 0.85 eV, which makes the least direct gap 4.53 eV, as in HSE06. The band gap in HSE06 is 4.50 eV, and without phonons nothing is absorbed between the two.", "The transition across r²SCAN+U's least direct gap is weak: its Kane energy 2|p|²/m is 0.30 eV, as a mean over polarisations (0.33 across c and 0.22 along c). The first transition at that point whose mean Kane energy is 1 eV or more lies 1.56 eV higher.", "The polarisations' onsets lie close together: their spread, from where one reaches 1 per μm to where all do, is 0.08 eV.", "Up to 12 eV, the mean ε₂, smoothed by 0.1 eV, has peaks of 4.3 at 6.1 eV, 3.6 at 8.2 eV and 3.1 at 10.3 eV.", "The order of its spins splits polarisations that the given structure makes alike, so the spread of the onsets is unsure, and the birefringence may owe something to that order.", "The remaining notes are on the crystal's structure and ground state.", "The ground state's band edges weren't searched for again with spin–orbit coupling, so its gap with that may be too wide."]}, "run_times": {"this_property": ["HSE06 single point with band energies (28 atoms, 16 k-points, bands at 5 k-points, spin-polarised): 2.4 min on 16 vCPUs (Intel Xeon).", "r²SCAN+U single point with independent-particle optics (28 atoms, 128 k-points, 250 bands, k·p interpolation between the k-points, spin-polarised): 4.5 min on 16 vCPUs (Intel Xeon).", "r²SCAN+U single point with independent-particle optics (28 atoms, 128 k-points, 1 k-point for the optics, 71 empty bands, spin-polarised): 2.8 min on 16 vCPUs (Intel Xeon).", "Together these used 2.6 vCPU-hours."]}}